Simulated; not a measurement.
{"formula": "LaRuGa", "space_group": "Pnma", "property": "Mössbauer parameters", "of": {"nucleus": "99Ru"}, "method": {"name": "r²SCAN", "program": "dft", "known_error": "In our tests its isomer shifts missed 11 measured ones by 0.06 mm/s on average, of a range of 1.9."}, "notes": ["The parameters are for atoms at rest. Velocities are for the γ ray of 89.4 keV. The coupling is eQVzz, for the excited level's tabulated quadrupole moment Q of +231 mb (Stone, IAEA, INDC(NDS)-0833, 2021).", "The isomer shift is against Ru metal, from the density at the nucleus by a straight line that is fitted to the measured shifts of 11 sites. Four of those are complex ions, which we calculated in salts of our own choice. We haven't compared this nucleus's calculated couplings with measured ones."], "caution": "The crystal's structure or ground state is in some doubt; see the notes after the results.", "structure": {"cell": {"a": 7.329, "b": 4.066, "c": 8.273}, "sites": [["La", "4c", 0.0236, 0.25, 0.1917], ["Ru", "4c", 0.2785, 0.25, 0.8738], ["Ga", "4c", 0.15, 0.25, 0.5603]], "relaxed_in": "r²SCAN", "starting_structure": "a guess, made by putting other elements into a known structure and scaling its cell"}, "values": {"sites": {"Ru": {"isomer_shift_mm_per_s": -0.17, "quadrupole_coupling_mm_per_s": -0.57, "Vzz_1e21_V_per_m2": -7.42, "asymmetry": 0.35, "Vzz_axis": "towards a neighbouring Ga"}}}, "ground_state": {"method": "r²SCAN", "program": "dft", "energy_above_hull_meV_per_atom": 99, "magnetic_order": "none"}, "notes_on_the_results": {"notes": ["By Löwdin's projections, Ru's d orbitals hold 7.56 electrons, and dxy + dx²−y² − (dxz + dyz)/2 − dz² is +0.12, with z along the axis of Vzz. These counts move charge from anions to cations, so they compare only between sites with like neighbours, and to about 0.03 electron. A positive imbalance makes Vzz more positive, but uneven p orbitals, which aren't counted, often outweigh it.", "The remaining notes are on the crystal's structure and ground state.", "The crystal lies 99 meV per atom above another structure of this formula, one built by analogy with a form of LaScGa, in space group P4/nmm."]}, "run_times": {"this_property": ["r²SCAN single point with electric field gradients, 2 runs (12 atoms): 24 s (360 k-points) and 30 s (792 k-points) on 16 vCPUs (Intel Xeon).", "r²SCAN single point (12 atoms, 360 k-points): 22 s on 16 vCPUs (Intel Xeon).", "Together these used 20 vCPU-minutes."]}}